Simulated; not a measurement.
{"formula": "PdPtIn", "space_group": "C2/m", "property": "electric field gradients and quadrupole couplings", "method": {"name": "r²SCAN", "program": "our DFT code", "known_error": "These runs use's own PAW data, which differ from the ground state's."}, "notes": ["The gradients are for atoms at rest. Vzz is the tensor's principal value of largest size. A coupling is the size of eQVzz/h, for the isotope's tabulated quadrupole moment Q (Stone, IAEA, INDC(NDS)-0833, 2021). A site's number counts its element's sites in the structure's order.", "Spin–orbit coupling is left out, which can move the gradients at and beside Pt and In. In our tests it moved some heavy elements' by next to nothing, and Bi's in Bi₂Se₃ by over half."], "caution": "Some of these results are doubtful; see the notes after them.", "values": {"sites": {"Pd": {"Vzz_1e21_V_per_m2": 4.78, "asymmetry": 0.05, "isotope": "105Pd", "quadrupole_coupling_size_MHz": 76.2, "highest_NQR_line_MHz": 22.9}, "Pt1": {"Vzz_1e21_V_per_m2": 11.7, "asymmetry": 0.83, "Vzz_axis": "along b"}, "Pt2": {"Vzz_1e21_V_per_m2": -19.3, "asymmetry": 0.78, "Vzz_axis": "at 20° to its shortest bond (to Pt)"}, "In": {"Vzz_1e21_V_per_m2": 5.61, "asymmetry": 0.02, "isotope": "115In", "quadrupole_coupling_size_MHz": 105, "highest_NQR_line_MHz": 17.4}}}, "structure": {"cell": {"a": 8.756, "b": 4.131, "c": 5.67, "beta": 103.78}, "sites": [["Pd", "4i", 0.3281, 0, 0.1845], ["Pt", "2a", 0, 0, 0], ["Pt", "2c", 0, 0, 0.5], ["In", "4i", 0.346, 0, 0.6973]], "relaxed_in": "r²SCAN", "starting_structure": "a calculated one from the Alexandria database"}, "ground_state": {"method": "r²SCAN", "program": "our DFT code", "energy_above_hull_meV_per_atom": 23, "magnetic_order": "none"}, "notes_on_the_results": {"notes": ["By Löwdin's projections in our DFT code, Pt1's d orbitals hold 9.16 electrons, and dxy + dx²−y² − (dxz + dyz)/2 − dz² is 0.00, with z along the axis of Vzz; Pt2's d orbitals hold 9.11 electrons, and dxy + dx²−y² − (dxz + dyz)/2 − dz² is +0.01, with z along the axis of Vzz. These counts move charge from anions to cations, so they compare only between sites with like neighbours, and to about 0.03 electron. A positive imbalance makes Vzz more positive, but uneven p orbitals, which aren't counted, often outweigh it.", "The gradient at Pd, Pt1 and Pt2 is what is left of large parts that cancel. In our repeats of gradients over 0.3 × 10²¹ V/m² that passed our other checks, our DFT code's and VASP's sizes differed by over a quarter at 3 of 36 sites of Pd.", "At Pd and In, a coarser mesh of k-points may change the gradient by up to a quarter, or by 0.04 × 10²¹ V/m² where it is small.", "We haven't compared a gradient at Pt1 and Pt2 with measurement, so the known error doesn't cover it.", "Where the asymmetry is near 1, Vzz's sign and axis say little."]}, "run_times": {"this_property": ["Our DFT code, r²SCAN single point with electric field gradients (6 atoms, 3,840 k-points): 26 s on 16 vCPUs (Intel Xeon).", "Our DFT code, r²SCAN single point with electric field gradients on a coarser k-mesh as a check (6 atoms, 1,944 k-points): 72 s on 4 vCPUs (Intel Xeon).", "Our DFT code, r²SCAN single point (6 atoms, 972 k-points): 40 s on 4 vCPUs (AMD EPYC).", "Together these used 14 vCPU-minutes."]}}